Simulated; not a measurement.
{"formula": "LaCuO3", "space_group": "Pbcm", "property": "refractive index and optical absorption", "method": {"name": "r²SCAN by independent particles, moved to HSE06's gap, without excitons, local fields, phonons or spin–orbit coupling", "program": "dft"}, "notes": ["r²SCAN misplaces the f levels of La, so the transitions from or to them are unreliable.", "The onsets share the error of HSE06's gap. In our one test on a compound with trivalent Cu, Ag or Au, the mixed-valent AgO, HSE06's gap was a few tenths of an eV narrower than the measured one, though it often overstates other metals' gaps between d levels.", "Coordinates of k are in the reciprocal axes of the conventional cell.", "The remaining notes are on the crystal's structure and ground state.", "In our tests on oxides and fluorides of Cu or Ag that is beyond divalent, the gap in r²SCAN was typically 45 to 65% narrower than HSE06's, which may itself be too wide."], "caution": "Some of these results are doubtful; see the notes after them.", "values": {"refractive_index_at_long_wavelengths": 2.32, "electronic_permittivity": 5.4, "refractive_index_at_589_nm": 2.55, "refractive_index_at_589_nm_by_polarisation": {"along a": 2.27, "along b": 2.47, "along c": 2.88}, "birefringence_at_long_wavelengths": 0.424, "birefringence_at_589_nm": 0.609, "abbe_number": null, "onset_of_direct_absorption_at_1_per_μm_eV": 2.67, "onset_above_band_gap_eV": 0.29, "onset_of_direct_absorption_at_10_per_μm_eV": 2.9, "direct_absorption_at_589_nm_per_μm": 0, "efficiency_of_an_ideal_solar_cell_0.5_μm_thick_by_direct_absorption_percent": 8.3}, "structure": {"cell": {"a": 4.028, "b": 12.725, "c": 5.422}, "sites": [["La", "4d", 0.2406, 0.0858, 0.25], ["Cu", "4d", 0.4008, 0.826, 0.25], ["O", "4c", 0.3856, 0.25, 0], ["O", "8e", 0.2464, 0.5848, 0.5175]], "relaxed_in": "r²SCAN", "starting_structure": "a calculated one from the Alexandria database"}, "ground_state": {"method": "r²SCAN", "program": "dft", "energy_above_hull_meV_per_atom": 23, "magnetic_order": "none"}, "notes_on_the_results": {"notes": ["The shift to HSE06's gap, of 1.30 eV, is probably set by d or f levels. It would then be false for the other transitions, and this spectrum far from the real one.", "Every transition is moved up by 1.30 eV, which makes the least direct gap 2.63 eV, as in HSE06. The band gap in HSE06 is 2.38 eV, and without phonons nothing is absorbed between the two.", "The transition across r²SCAN's least direct gap, at a point near k = (0, 0, 0.3), is forbidden or nearly so: its Kane energy 2|p|²/m is under 0.01 eV. No transition at that point up to 3.0 eV higher has a mean Kane energy of 1 eV.", "Some polarisation reaches 1 per μm at 2.66 eV, and at 2.78 eV all of them do, a spread of 0.12 eV. By axis, it is first reached at 2.69 eV along a, 2.78 eV along b and 2.66 eV along c.", "Up to 10 eV, the mean ε₂, smoothed, has peaks of 6.1 at 3.2 eV, 6.2 at 3.8 eV, 5.3 at 5.0 eV and 3.4 at 7.8 eV.", "The mean index rises by 0.3132 from 656 to 486 nm, for an Abbe number of 5.0, which doesn't count, since the crystal absorbs at or near those wavelengths.", "Sunlight (AM1.5G) offers 7.7 mA/cm² above the band gap of 2.38 eV, of which a film 500 nm thick on a mirror, with no reflection at its front, absorbs 4.3 by direct transitions. With only the radiative loss of a perfect absorber with that gap, a film's efficiency would be 8.3%.", "If this gap lies between the filled and the empty d levels of Cu, HSE06 may overstate it, since in pyrite it sets such levels over 1 eV farther apart than GW does (Zhang and Jiang, 2021, Front. Chem. 9, 747972). The onsets would then be too high, and the index too low.", "In hindsight, the test on AgO probably shows no error of HSE06's.", "The remaining notes are on the crystal's structure and ground state.", "The crystal lies 23 meV per atom above another structure of this formula, a measured one (COD 1551940) in space group R-3c."], "on_the_method": {"known_error": "In our test on pyrite, in which so large a shift was set by d levels, this method put the edge of absorption over 1 eV too high."}}, "run_times": {"this_property": ["HSE06 single point with band energies (20 atoms, 64 k-points, bands at 3 k-points): 45 s on 16 vCPUs (AMD EPYC).", "r²SCAN single point with independent-particle optics, 2 runs (20 atoms, 64 k-points): 16 s (1 k-point for the optics, 74 empty bands) and 6.2 min (108 empty bands) on 4 vCPUs (AMD EPYC).", "Together these used 38 vCPU-minutes."]}}